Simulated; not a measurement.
{"formula": "BaIn2HfF8", "space_group": "P2/m", "property": "Bader charges", "method": {"name": "r²SCAN, with Bader's analysis of the density", "program": "our DFT code", "known_error": "In our tests on over 100 crystals, our DFT code's and VASP's mean charges of an element differed by 0.01 e in the median, and by about 0.3 e at most, in perchlorates, where our DFT code's match a calculation with all the electrons."}, "notes": ["Sites are numbered by element in the order of the structure's list, and are given only where an element's atoms differ by 0.05 e or more.", "A Bader charge is not an oxidation state: in a salt it's usually smaller, and in an alloy it also counts how the atoms share the space.", "Our own script averages the atoms' charges, and gives any maximum of the density on a bond between two like atoms of a non-metal or metalloid to those atoms.", "The values leave out spin–orbit coupling.", "The remaining notes are on the crystal's structure and ground state.", "The gap of a halide in r²SCAN is typically 25 to 35% too narrow, by our tests."], "structure": {"cell": {"a": 4.45, "b": 7.873, "c": 6.467, "beta": 93.54}, "sites": [["Ba", "1a", 0, 0, 0], ["In", "2l", 0.5, 0.2502, 0.5], ["Hf", "1b", 0, 0.5, 0], ["F", "2m", 0.4951, 0, 0.2463], ["F", "2n", 0.3817, 0.5, 0.1772], ["F", "4o", 0.1079, 0.3032, 0.8159]], "relaxed_in": "r²SCAN", "starting_structure": "a calculated one from the Alexandria database"}, "values": {"mean_charges_e": {"Ba": 1.74, "In": 0.94, "Hf": 2.91, "F": -0.82}, "charges_of_unlike_sites_e": {"F1": -0.86, "F2": -0.79, "F3": -0.81}, "mean_basin_volumes_Å3": {"Ba": 25.4, "In": 29.9, "Hf": 9.8, "F": 16.0}}, "ground_state": {"method": "r²SCAN", "program": "our DFT code", "energy_above_hull_meV_per_atom": 140, "magnetic_order": "none"}, "run_times": {"this_property": ["Our DFT code, r²SCAN single point with Bader charges (12 atoms, 180 k-points): 24 s on 4 vCPUs (AMD EPYC)."]}}